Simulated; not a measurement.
{"formula": "AgCd2GaSe2S2", "space_group": "Pm", "property": "relaxed structure and formation energy", "method": {"name": "r²SCAN+rVV10", "program": "dft", "known_error": "On compounds with a large volume per atom in our tests, it missed measured formation enthalpies by 0.06 eV per atom and volumes by 1.7% on average. Its competing phases and elements may have used any of our builds. Put on one zero, their energies agreed within 0.13 meV per atom in nine of ten, but about one magnetic run in fifty ended in another state."}, "notes": ["A learned potential took the relaxation's first steps, and DFT finished it. No distortion of lower symmetry was looked for, except any that an order of spins or orbitals brings, so the crystal may be unstable against one.", "The hull is built from a list of measured and predicted phases of these elements, in the same method. Most of those were relaxed by a learned potential and then loosely by DFT, which in a few left the potential's cell as it was.", "In our tests the cohesive energies of 22 transition metals missed by 0.4 eV per atom on average, and a compound carries its elements' errors in proportion.", "A label such as Cd1 counts that element's sites, in the structure's order.", "The relaxed crystal is itself among the listed phases, one from the Materials Project.", "r²SCAN+rVV10 puts Cu's and Ag's filled d levels too high, so such a compound's gap is typically 0.6 to 1.1 eV too narrow, and can close."], "caution": "Some of these results are doubtful; see the notes after them.", "structure": {"cell": {"a": 6.802, "b": 4.057, "c": 7.253, "beta": 91.28}, "sites": [["Ag", "1a", 0, 0, 0], ["Cd", "1b", 0.0036, 0.5, 0.478], ["Cd", "1b", 0.5336, 0.5, 0.1313], ["Ga", "1a", 0.5109, 0, 0.6379], ["Se", "1a", 0.377, 0, 0.9408], ["Se", "1a", 0.8592, 0, 0.6602], ["S", "1b", 0.3934, 0.5, 0.4826], ["S", "1b", 0.8923, 0.5, 0.1574]], "relaxed_in": "r²SCAN+rVV10", "before_relaxation": {"source": "a calculated one from the Materials Project", "space_group": "Pm", "cell": {"a": 6.904, "b": 4.168, "c": 7.344, "beta": 90.63}, "sites": [["Ag", "1a", 0, 0, 0], ["Cd", "1b", 0.009, 0.5, 0.4756], ["Cd", "1b", 0.5396, 0.5, 0.145], ["Ga", "1a", 0.517, 0, 0.6512], ["Se", "1a", 0.3837, 0, 0.958], ["Se", "1a", 0.8675, 0, 0.6585], ["S", "1b", 0.3996, 0.5, 0.498], ["S", "1b", 0.8994, 0.5, 0.1549]]}}, "values": {"formation_energy_eV_per_atom": -0.56, "energy_above_hull_meV_per_atom": 114, "cohesive_energy_eV_per_atom": 3.11, "band_gap_eV": 0.0, "states_at_fermi_level_per_eV_per_atom": 0.04, "unenhanced_sommerfeld_coefficient_mJ_per_K2_per_mol_of_atoms": 0.1, "density_g_per_cm3": 5.18, "volume_Å3_per_atom": 25.01, "magnetic_order": "none", "dimensions_of_bonding": 3, "is_polar": true, "nearest_neighbours_Å": {"Ga–Se": 2.37, "Cd–S": 2.43, "Ag–S": 2.45, "Ga–S": 2.45}, "neighbours": {"Ag": "2 S at 2.45 Å and 2 Se at 2.61 and 2.62 Å [AgS₂Se₂ tetrahedron, angles 101 to 112°]", "Cd1": "2 S at 2.43 and 2.65 Å and 2 Se at 2.62 Å [CdS₂Se₂ tetrahedron, angles 101 to 112°]", "Cd2": "2 S at 2.44 and 2.74 Å and 2 Se at 2.66 Å [CdS₂Se₂ tetrahedron, uneven bonds, angles 99 to 115°]", "Ga": "2 Se at 2.37 and 2.40 Å and 2 S at 2.45 Å [GaSe₂S₂ tetrahedron]", "Se1 and Se2": "1 Ga at 2.37 to 2.40 Å, 1 Ag at 2.61 to 2.62 Å and 2 Cd at 2.62 to 2.66 Å", "S1": "2 Ga at 2.45 Å and 2 Cd at 2.65 and 2.74 Å", "S2": "2 Cd at 2.43 and 2.44 Å and 2 Ag at 2.45 Å"}, "shortest_distances_of_other_pairs_Å": {"Ag–Cd": 3.9}, "lowest_mixture_of_other_formulas": [{"formula": "CdSe", "space_group": "P6_3mc", "share_of_atoms": 0.5, "formation_energy_eV_per_atom": -0.726, "structure_is_from": "the Materials Project"}, {"formula": "AgGaS2", "space_group": "I-42d", "share_of_atoms": 0.5, "formation_energy_eV_per_atom": -0.622, "structure_is_from": "the Materials Project"}], "energy_above_that_mixture_meV_per_atom": 114}, "notes_on_the_results": {"notes": ["The states at the Fermi level are averaged over about 0.1 eV. Its bands overlap so little that this average may be what gives it most of them, so they and the Sommerfeld coefficient are only rough.", "Through its 2 Se and 2 S, Ag shares corners with 2 Ag (Ag–S–Ag 112°), 8 Cd and 2 Ga. Through its 2 Se and 2 S, each Cd shares corners with 4 Ag, 4 Cd (Cd–S/Se–Cd 99 to 111°) and 4 Ga. Through its 2 Se and 2 S, Ga shares corners with 2 Ag, 8 Cd and 2 Ga (Ga–S–Ga 112°).", "The formation energy is relative to fcc Ag, hcp Cd, α-Ga, trigonal Se and orthorhombic S₈.", "Another structure of this formula, one from the Materials Project in space group Cm, lies 30 meV per atom below the crystal. That structure has a formation energy of −0.590 eV per atom and 24.7 Å³ per atom, and is listed with 8 atoms in its primitive cell. On its own mesh of k-points, that structure's gap is 0.4 eV in r²SCAN+rVV10 (a full calculation, which looks between those k-points, may find it up to 1 eV narrower, or closed).", "No lower state came from starting with parallel spins.", "Any gap is under 0.05 eV, as the valence and conduction bands touch or nearly do."]}, "run_times": {"relaxation_and_ground_state": ["The learned potential PET-MAD, first guess at the structure, which DFT may not use (8 atoms): 10 s on 4 vCPUs (Intel Xeon).", "r²SCAN+rVV10 single point, 2 runs (8 atoms): 17 s (168 k-points, light settings) and 22 s (48 k-points, spin-polarised) on 4 vCPUs (AMD EPYC).", "r²SCAN+rVV10 single point, 3 runs (8 atoms): from 10 s (168 k-points, spin-polarised, light settings) to 16 s (450 k-points) on 16 vCPUs (AMD EPYC), summing to 38 s.", "r²SCAN+rVV10 relaxation, 2 runs (8 atoms): 15 s (192 k-points, 3 steps) and 17 s (90 k-points, 6 steps) on 16 vCPUs (AMD EPYC).", "r²SCAN+rVV10 single point with band energies, 4 runs (8 atoms, 216 k-points): from 10 s (bands at 30 k-points) to 41 s (bands at 1,036 k-points) on 16 vCPUs, summing to 91 s.", "Together these used 46 vCPU-minutes."]}}